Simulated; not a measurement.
{"formula": "GdTiGe", "space_group": "I4/mmm", "property": "Mössbauer parameters", "of": {"nucleus": "155Gd"}, "method": {"name": "r²SCAN", "program": "dft", "known_error": "In our tests its isomer shifts missed 17 measured ones by 0.02 mm/s on average, of a range of 0.7."}, "notes": ["The parameters are for atoms at rest. Velocities are for the γ ray of 86.5 keV. The coupling is eQVzz, for the ground level's tabulated quadrupole moment Q of +1270 mb (Stone, IAEA, INDC(NDS)-0833, 2021).", "The isomer shift is against a source in SmPd₃, from the density at the nucleus by a straight line that is fitted to the measured shifts of 17 sites. Thirteen of those sites are in closely related silicides, and none is in an oxide. In our tests on three metals, Vzz was 0.4 to 1.6 times the measured one.", "Spin–orbit coupling is left out, which can move the gradients at and beside Gd. In our tests it moved some heavy elements' by next to nothing, and Bi's in Bi₂Se₃ by over half.", "The gradients are those of the magnetic state, whose order, uneven filling of the orbitals or slight distortion can give a site a gradient or an asymmetry that the structure's symmetry forbids.", "The remaining notes are on the crystal's structure and ground state.", "r²SCAN can give a metal moments that are too large, or that the real one lacks, and can choose the wrong order."], "values": {"sites": {"Gd": {"isomer_shift_mm_per_s": 0.43, "quadrupole_coupling_mm_per_s": -0.82, "Vzz_1e21_V_per_m2": -1.85, "asymmetry": 0, "Vzz_axis": "along c (towards a neighbouring Ge)"}}}, "structure": {"cell": {"a": 4.073, "c": 15.552}, "sites": [["Gd", "4e", 0, 0, 0.1753], ["Ti", "4c", 0, 0.5, 0], ["Ge", "4e", 0, 0, 0.38]], "relaxed_in": "r²SCAN", "starting_structure": "a measured one from the Crystallography Open Database"}, "ground_state": {"method": "r²SCAN", "program": "dft", "energy_above_hull_meV_per_atom": 0, "magnetic_order": "ferromagnetic"}, "notes_on_the_results": {"notes": ["No hyperfine field is given, since in our tests at Eu and Gd its contact part was 3 to 8 times the whole measured field."]}, "run_times": {"this_property": ["r²SCAN single point with electric field gradients, 2 runs (6 atoms, spin-polarised): 33 s (1,600 k-points) and 58 s (3,087 k-points) on 16 vCPUs (AMD EPYC)."]}}